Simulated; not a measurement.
{"formula": "NdSBr", "space_group": "P2_1/c", "property": "band gap", "method": {"name": "HSE06, without phonons or spin–orbit coupling", "program": "our DFT code", "known_error": "In our tests on six semiconductors with 4f electrons in the core, HSE06's gap was narrower than the measured one, mostly an edge of absorption, by 0.35 eV on average and by up to 0.6."}, "notes": ["HSE06's band edges were sought on its k-mesh, at points where the ground state's bands lie at or near their edges, and where its own levels pointed to a narrower gap. So a place that symmetry doesn't fix is usually taken from those bands, and is only rough.", "Real 4f levels can lie within the gap, and absorb light below it.", "Coordinates of k are in the reciprocal axes of the conventional cell.", "The remaining notes are on the crystal's structure and ground state.", "Nd is calculated as trivalent, with its 4f electrons held in the core, so their moment and levels are left out. Its PAW file is pslibrary's, regenerated with an added f projector that was set by agreement with VASP."], "values": {"band_gap_eV": 3.5, "gap_type": "indirect", "valence_top_at": "near k = (0.4, 0.33, 0)", "conduction_bottom_at": "Γ", "least_direct_gap_eV": 3.56, "least_direct_gap_at": "Γ"}, "structure": {"cell": {"a": 6.948, "b": 7.085, "c": 6.921, "beta": 99.15}, "sites": [["Nd", "4e", 0.1824, 0.036, 0.289], ["S", "4e", 0.0553, 0.7402, 0.5076], ["Br", "4e", 0.4137, 0.1126, 0.7154]], "relaxed_in": "r²SCAN+rVV10", "starting_structure": "a measured one from the Crystallography Open Database"}, "ground_state": {"method": "r²SCAN+rVV10", "program": "our DFT code", "energy_above_hull_meV_per_atom": 0, "band_gap_eV": 2.91, "magnetic_order_without_4f_moments": "none"}, "run_times": {"this_property": ["Our DFT code, HSE06 single point with band energies (12 atoms, 36 k-points, bands at 7 k-points): 2.2 min on 16 vCPUs (AMD EPYC)."]}}